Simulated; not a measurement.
{"material": "amorphous SiO₂/largely crystalline HfO₂ with an oxide layer of 50% Eu and 50% Zr", "family": "dipole layers between amorphous silica and largely crystalline hafnia", "design": {"dopant": "Zr", "codopant": "Eu", "share": 50}, "added_cations_1e14_per_cm2": {"Eu": 3.63, "Zr": 3.63}, "method": "Learned potentials made this structure. NEP89 quenched the two films, and PET-MAD relaxed them, and then, with every mass set to 25 u, melted the middle of the stack at 5000 K, held it at 3200 K for 4.5 ps, cooled it to 1400 K in 9 ps and then to 100 K, and relaxed it. r²SCAN in VASP at 420 eV (PAW, Γ point, dipole correction) then relaxed it for up to 12 steps, towards 0.12 eV/Å. Atoms tagged 0 stayed where the potentials put them, and those tagged 2 moved as one body. A threshold shift is the vacuum step of a blank, which is the same stack with a layer of HfO₂, less this stack's. The learned potential is poor for open 4f shells, so it melted Y in place of Eu, and only the DFT relaxation tells the two apart. There Eu is trivalent, with its 4f electrons held in the core, so their levels are left out of the gap. Our DFT code has no PAW file of Eu, Gd or Yb with 4f in the core, so VASP calculated these cells. The undoped ones are our DFT code's.", "check_against_measurements": "This method missed its check: for six elements, differences between mean shifts were 0.32 V off, where 0.25 was allowed and predicting no change gives 0.44. That supports a large change's direction, and not its size. The other quantities are unchecked. No measured shift was compared for Eu. No measured shift was compared for Zr.", "limits": "There is no silicon channel, gate metal or fixed charge, and the layer was put at the interface by hand. The potentials have no explicit long-range electrostatics. PET-MAD's energies favour large dipoles more than r²SCAN's do, so it probably exaggerates differences between layers. The slab's free faces can set its gap. The melt's height is fixed by an assumed volume for each oxide, which the added thickness mostly repeats.", "note": "This is one small glass. Its step scatters from glass to glass by 0.6 to 1.2 V, depending on the layer, so only the mean of many is a prediction. A state's shares are of its weight inside VASP's PAW spheres, and another division would give other shares.", "zero_of_the_shifts": "The blank only adds HfO₂ to HfO₂, which should shift nothing, yet its vacuum step lies 0.26 ± 0.05 V from that of the stack with no layer, for an unknown cause. So the zero of these shifts is unsure by about that much, and those from the blank were mostly more negative than the measured ones.", "threshold_shift_of_all_cells_V": {"mean": -0.274, "standard_error": 0.07, "cells": 127, "mean_from_the_stack_with_no_layer": -0.013}, "r2SCAN": {"vacuum_step_hafnia_less_silica_eV": -1.04, "slab_gap_eV": 4.314, "highest_filled_state_shares": {"Si": 0.0, "O": 0.93, "Hf": 0.05, "Zr": 0.0, "Eu": 0.02}, "lowest_empty_state_shares": {"Si": 0.0, "O": 0.14, "Hf": 0.85, "Zr": 0.01, "Eu": 0.0}, "threshold_shift_V": -0.356, "largest_force_left_eV_per_angstrom": 0.056, "dopants": {"Eu": {"effective_coordination_number": 5.53, "oxygen_bond_angstrom": 2.305, "share_of_its_oxygens_on_Si": 0.5, "share_of_its_oxygens_on_Hf": 0.59}, "Zr": {"effective_coordination_number": 5.28, "oxygen_bond_angstrom": 2.08, "share_of_its_oxygens_on_Si": 0.29, "share_of_its_oxygens_on_Hf": 0.71}}, "Si_O_Si_bridges": 41, "oxygens_on_one_Si": 14, "O_O_bonds": 0}, "structure_from_the_learned_potentials": {"cell_angstrom": [10.5, 10.5, 29.0], "elements": "Si O O Si O O O O O O O O O O Si O O O O Si O Si O Si O O O Si O O Si O Si Si O O O O O Si O O Si Si Si Si Si O O O O O O Si Si O O O Si Si Si Si O O O O O O Si Si O O O O Hf O O Hf Hf O O Hf O O O O O Hf Hf O O Hf Hf O O Hf O O O O O Hf O O O Hf Hf Hf O O Hf O O O Hf O O O O O O O O Hf O Hf Hf Hf Hf O O O O O O O O Hf Hf Hf Hf O O O O O Zr Eu O O O Eu O Zr Eu O O Eu Zr O O O Zr O O O", "tags": "1001111100110100100000001010110110011001000101000001100100111100111110012212212222211111122211212111212122211212122211221122112121112212122211111111111111111111111111", "positions_angstrom": [[4.696, 5.362, 9.611], [6.033, 1.217, 6.175], [3.886, 8.082, 8.491], [0.483, 8.107, 11.848], [2.85, 8.167, 14.369], [5.404, 6.588, 10.409], [10.062, 8.758, 10.648], [2.736, 1.933, 9.917], [4.447, 2.524, 7.902], [1.002, 2.716, 5.139], [1.7, 9.196, 12.155], [2.93, 1.516, 14.049], [8.086, 0.843, 7.861], [1.438, 7.614, 9.522], [3.244, 1.565, 8.432], [6.092, 9.52, 7.708], [3.02, 5.492, 9.777], [9.304, 9.105, 7.91], [6.905, 5.936, 5.904], [1.547, 9.244, 5.742], [5.449, 5.414, 8.154], [9.769, 4.477, 8.371], [0.288, 3.91, 7.271], [2.596, 6.413, 5.865], [6.594, 8.196, 12.165], [10.462, 9.365, 5.463], [8.484, 0.294, 10.146], [6.982, 0.121, 6.878], [6.131, 4.177, 12.925], [3.51, 10.278, 16.67], [2.14, 1.703, 5.753], [8.917, 2.125, 14.674], [5.0, 3.67, 11.969], [4.805, 9.402, 8.679], [7.857, 9.764, 5.809], [9.084, 3.097, 9.037], [4.149, 10.13, 12.937], [8.753, 5.523, 7.681], [1.642, 5.239, 5.267], [3.1, 8.928, 12.941], [5.622, 3.816, 6.003], [9.032, 7.354, 5.846], [8.516, 5.862, 6.117], [4.477, 1.116, 13.567], [4.952, 2.414, 6.351], [9.014, 1.456, 9.034], [9.152, 8.893, 6.275], [4.192, 6.049, 5.846], [2.104, 0.169, 5.201], [2.278, 7.878, 5.16], [9.487, 4.816, 5.256], [10.474, 0.641, 8.983], [10.214, 7.845, 13.233], [5.515, 5.344, 6.518], [2.284, 7.912, 8.243], [5.266, 9.281, 10.228], [2.138, 6.531, 7.42], [2.01, 1.713, 7.389], [9.622, 9.761, 9.433], [5.324, 7.983, 11.19], [1.497, 6.066, 10.067], [10.151, 3.09, 14.371], [3.814, 0.082, 8.269], [1.738, 9.137, 7.346], [0.258, 5.166, 9.512], [0.955, 10.045, 16.027], [5.158, 4.004, 10.377], [7.836, 6.847, 14.38], [6.598, 7.746, 13.724], [0.465, 4.179, 5.681], [3.65, 2.209, 5.404], [4.604, 2.074, 12.2], [7.354, 10.133, 23.795], [2.106, 3.122, 23.812], [7.592, 8.595, 19.816], [2.107, 10.126, 23.8], [4.55, 6.619, 23.861], [2.313, 8.346, 19.761], [5.979, 3.122, 22.321], [9.794, 3.126, 23.858], [7.354, 3.129, 23.788], [0.734, 10.127, 22.329], [9.796, 6.629, 23.852], [1.607, 5.613, 14.206], [9.162, 4.867, 18.03], [1.039, 3.079, 20.202], [6.115, 4.507, 18.976], [3.438, 5.975, 13.554], [7.863, 5.089, 19.692], [2.106, 6.629, 23.811], [4.55, 3.117, 23.856], [0.736, 3.128, 22.337], [2.565, 4.76, 19.718], [4.087, 4.943, 15.052], [10.119, 4.877, 22.043], [4.993, 9.991, 18.339], [2.142, 8.374, 21.849], [3.468, 10.187, 19.582], [8.764, 3.358, 20.038], [5.749, 1.225, 17.855], [7.391, 8.376, 21.844], [10.007, 10.37, 17.693], [10.117, 8.378, 22.037], [0.998, 6.636, 20.057], [2.146, 4.879, 21.856], [8.649, 8.377, 23.426], [3.398, 1.369, 23.434], [5.053, 3.132, 17.836], [3.556, 6.556, 19.976], [7.392, 4.884, 21.84], [2.228, 1.318, 19.797], [4.549, 10.119, 23.859], [8.454, 9.855, 16.531], [9.795, 10.127, 23.852], [8.645, 1.377, 23.423], [7.389, 1.378, 21.837], [3.811, 5.006, 17.933], [6.345, 6.747, 20.14], [10.118, 1.38, 22.039], [4.863, 1.37, 22.037], [3.372, 2.66, 16.771], [6.06, 9.919, 20.152], [4.868, 4.873, 22.046], [3.398, 8.369, 23.434], [1.107, 10.111, 20.284], [5.124, 6.491, 18.48], [8.646, 4.877, 23.426], [2.302, 8.589, 16.439], [5.98, 10.123, 22.326], [3.605, 2.929, 19.591], [9.396, 7.205, 16.494], [1.023, 8.53, 18.154], [2.142, 1.382, 21.849], [4.866, 8.371, 22.043], [1.308, 6.7, 16.405], [7.356, 6.628, 23.805], [0.853, 2.891, 15.566], [0.737, 6.628, 22.334], [5.985, 6.623, 22.331], [3.401, 4.87, 23.439], [10.483, 6.506, 18.18], [9.055, 9.72, 19.262], [1.138, 1.363, 18.066], [3.721, 8.071, 17.954], [1.152, 6.564, 11.593], [5.657, 1.229, 14.57], [10.064, 3.121, 18.614], [6.417, 4.95, 14.943], [9.581, 4.642, 14.6], [1.161, 4.713, 18.214], [6.547, 8.945, 14.803], [2.289, 4.599, 16.199], [6.286, 6.375, 16.772], [10.265, 6.484, 14.709], [7.388, 1.362, 15.922], [3.489, 4.35, 12.303], [8.814, 6.938, 19.369], [2.209, 2.431, 11.952], [7.538, 8.013, 16.309], [6.397, 3.356, 16.404], [0.405, 2.885, 12.951], [9.105, 1.676, 17.608], [2.186, 1.279, 16.015], [3.877, 7.778, 12.021], [5.342, 6.747, 13.887], [6.424, 8.519, 18.058]]}, "structure_after_r2SCAN": {"cell_angstrom": [10.5, 10.5, 29.0], "elements": "Si O O Si O O O O O O O O O O Si O O O O Si O Si O Si O O O Si O O Si O Si Si O O O O O Si O O Si Si Si Si Si O O O O O O Si Si O O O Si Si Si Si O O O O O O Si Si O O O O Hf O O Hf Hf O O Hf O O O O O Hf Hf O O Hf Hf O O Hf O O O O O Hf O O O Hf Hf Hf O O Hf O O O Hf O O O O O O O O Hf O Hf Hf Hf Hf O O O O O O O O Hf Hf Hf Hf O O O O O Zr Eu O O O Eu O Zr Eu O O Eu Zr O O O Zr O O O", "tags": "1001111100110100100000001010110110011001000101000001100100111100111110012212212222211111122211212111212122211212122211221122112121112212122211111111111111111111111111", "positions_angstrom": [[4.692, 5.355, 9.609], [6.033, 1.217, 6.175], [3.886, 8.082, 8.491], [0.424, 8.08, 11.836], [2.797, 8.121, 14.358], [5.397, 6.579, 10.412], [10.022, 8.729, 10.62], [2.716, 1.937, 9.898], [4.447, 2.524, 7.902], [1.002, 2.716, 5.139], [1.636, 9.162, 12.158], [2.812, 1.498, 14.016], [8.086, 0.843, 7.861], [1.445, 7.616, 9.526], [3.244, 1.565, 8.432], [6.092, 9.52, 7.708], [3.014, 5.488, 9.77], [9.304, 9.105, 7.91], [6.905, 5.936, 5.904], [1.547, 9.244, 5.742], [5.449, 5.414, 8.154], [9.769, 4.477, 8.371], [0.288, 3.91, 7.271], [2.596, 6.413, 5.865], [6.547, 8.208, 12.18], [10.462, 9.365, 5.463], [8.476, 0.309, 10.155], [6.982, 0.121, 6.878], [6.127, 4.075, 12.877], [3.409, 10.217, 16.63], [2.14, 1.703, 5.753], [8.732, 2.15, 14.638], [4.962, 3.626, 11.934], [4.805, 9.402, 8.679], [7.857, 9.764, 5.809], [9.087, 3.095, 9.039], [4.062, 10.105, 12.924], [8.753, 5.523, 7.681], [1.642, 5.239, 5.267], [3.038, 8.887, 12.929], [5.622, 3.816, 6.003], [9.032, 7.354, 5.846], [8.516, 5.862, 6.117], [4.359, 1.1, 13.532], [4.952, 2.414, 6.351], [9.007, 1.458, 9.037], [9.152, 8.893, 6.275], [4.192, 6.049, 5.846], [2.104, 0.169, 5.201], [2.278, 7.878, 5.16], [9.487, 4.816, 5.256], [10.466, 0.638, 8.987], [10.127, 7.816, 13.2], [5.515, 5.344, 6.518], [2.284, 7.912, 8.243], [5.251, 9.278, 10.23], [2.138, 6.531, 7.42], [2.01, 1.713, 7.389], [9.6, 9.762, 9.432], [5.287, 7.976, 11.19], [1.496, 6.065, 10.062], [10.009, 3.068, 14.369], [3.814, 0.082, 8.269], [1.738, 9.137, 7.346], [0.255, 5.167, 9.505], [0.866, 9.98, 16.015], [5.137, 3.981, 10.35], [7.796, 6.861, 14.363], [6.534, 7.724, 13.726], [0.465, 4.179, 5.681], [3.65, 2.209, 5.404], [4.513, 2.048, 12.171], [7.257, 10.117, 23.745], [2.01, 3.106, 23.762], [7.474, 8.555, 19.778], [2.01, 10.111, 23.75], [4.453, 6.603, 23.811], [2.205, 8.321, 19.732], [5.882, 3.106, 22.27], [9.697, 3.11, 23.808], [7.257, 3.114, 23.738], [0.637, 10.112, 22.278], [9.699, 6.613, 23.802], [1.542, 5.601, 14.153], [9.048, 4.829, 18.008], [0.931, 3.042, 20.164], [5.987, 4.451, 18.992], [3.397, 5.948, 13.555], [7.744, 5.054, 19.647], [2.009, 6.613, 23.76], [4.453, 3.101, 23.806], [0.639, 3.112, 22.287], [2.457, 4.735, 19.69], [4.039, 4.895, 15.017], [10.022, 4.861, 21.993], [4.88, 9.935, 18.336], [2.046, 8.359, 21.798], [3.347, 10.153, 19.549], [8.639, 3.336, 20.009], [5.59, 1.177, 17.878], [7.294, 8.36, 21.793], [9.946, 10.31, 17.72], [10.02, 8.362, 21.987], [0.89, 6.628, 20.032], [2.049, 4.864, 21.805], [8.552, 8.361, 23.375], [3.301, 1.354, 23.383], [4.933, 3.08, 17.836], [3.442, 6.521, 19.945], [7.295, 4.869, 21.789], [2.131, 1.29, 19.766], [4.452, 10.104, 23.809], [8.439, 9.762, 16.532], [9.698, 10.111, 23.801], [8.548, 1.361, 23.372], [7.292, 1.362, 21.787], [3.707, 4.96, 17.921], [6.236, 6.721, 20.096], [10.021, 1.364, 21.988], [4.766, 1.354, 21.987], [3.276, 2.592, 16.756], [5.946, 9.875, 20.12], [4.771, 4.857, 21.996], [3.301, 8.353, 23.384], [0.991, 10.1, 20.23], [5.007, 6.437, 18.456], [8.549, 4.861, 23.375], [2.21, 8.547, 16.421], [5.883, 10.107, 22.276], [3.483, 2.903, 19.572], [9.297, 7.116, 16.485], [0.925, 8.491, 18.132], [2.045, 1.366, 21.799], [4.769, 8.355, 21.993], [1.199, 6.686, 16.372], [7.259, 6.612, 23.754], [0.71, 2.799, 15.539], [0.64, 6.612, 22.284], [5.888, 6.607, 22.281], [3.304, 4.854, 23.389], [10.367, 6.473, 18.168], [8.941, 9.67, 19.251], [1.069, 1.31, 18.027], [3.62, 8.031, 17.94], [1.114, 6.549, 11.58], [5.522, 1.219, 14.551], [9.948, 3.084, 18.595], [6.466, 4.842, 14.911], [9.482, 4.629, 14.657], [1.047, 4.705, 18.211], [6.421, 8.893, 14.842], [2.174, 4.547, 16.157], [6.208, 6.324, 16.8], [10.194, 6.468, 14.691], [7.266, 1.245, 15.924], [3.477, 4.356, 12.28], [8.695, 6.904, 19.325], [2.077, 2.468, 11.923], [7.46, 7.964, 16.321], [6.296, 3.288, 16.449], [0.233, 2.908, 12.934], [9.027, 1.601, 17.622], [2.081, 1.218, 16.0], [3.828, 7.761, 11.997], [5.313, 6.681, 13.832], [6.328, 8.513, 18.026]]}, "run_times": ["melt and quench of 2 cells with the learned potential PET-MAD, 64 runs (166 atoms): 3,130 to 5,239 s each on 4 vCPUs (AMD EPYC, Intel Xeon).", "r²SCAN relaxation in VASP, 128 runs (166 atoms): 823 to 12,157 s each on 16 vCPUs (AMD EPYC, Intel Xeon).", "HSE06 single point in VASP, 4 runs (166 atoms): 1,653 to 2,322 s each on 16 vCPUs (AMD EPYC, Intel Xeon)."]}